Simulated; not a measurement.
{"formula": "TlSnVCl6", "space_group": "P312", "property": "electric field gradients and quadrupole couplings", "method": {"name": "r²SCAN+U+rVV10 (U = 1 eV on V)", "program": "dft", "known_error": "In our tests on 74 crystals, none a known magnet or with a U, 83 quadrupole couplings lay typically 10% from the measured ones, but small ones can be far off, and in four salts with nearly degenerate d orbitals Fe's Mössbauer splittings were mostly 1.6 to 3 times too large."}, "notes": ["The gradients are for atoms at rest. Vzz is the tensor's principal value of largest size. A coupling is the size of eQVzz/h, for the isotope's tabulated quadrupole moment Q (Stone, IAEA, INDC(NDS)-0833, 2021).", "Spin–orbit coupling is left out, which can move the gradients at and beside Tl and Sn. In our tests it moved some heavy elements' by next to nothing, and Bi's in Bi₂Se₃ by over half.", "We haven't compared a gradient at Tl with measurement, so the known error doesn't cover it.", "The gradients are those of the magnetic state, whose order, uneven filling of the orbitals or slight distortion can give a site a gradient or an asymmetry that the structure's symmetry forbids. Where it makes a site's atoms differ, the largest is given. An NQR line leaves out the hyperfine field of that order, which would split it.", "The remaining notes are on the crystal's structure and ground state.", "In our tests on five chlorides and bromides, the gap in r²SCAN with a U was up to 1.5 eV too narrow.", "r²SCAN+U+rVV10 can choose the wrong magnetic order, or give one to a crystal that really has none."], "caution": "The crystal's structure or ground state is in some doubt; see the notes after the results.", "values": {"sites": {"Tl": {"Vzz_1e21_V_per_m2": -1.94, "asymmetry": 0.0}, "Sn": {"Vzz_1e21_V_per_m2": 3.57, "asymmetry": 0.0}, "V": {"Vzz_1e21_V_per_m2": 6.85, "asymmetry": 0.0, "isotope": "51V", "quadrupole_coupling_size_MHz": 8.61, "highest_NQR_line_MHz": 1.84}, "Cl": {"Vzz_1e21_V_per_m2": -8.3, "asymmetry": 0.63, "Vzz_axis": "at 89° to its shortest bond (to V)", "isotope": "35Cl", "quadrupole_coupling_size_MHz": 16.4, "highest_NQR_line_MHz": 8.71}}}, "structure": {"cell": {"a": 6.895, "c": 6.452}, "sites": [["Tl", "1a", 0, 0, 0], ["Sn", "1d", "1/3", "2/3", 0.5], ["V", "1f", "2/3", "1/3", 0.5], ["Cl", "6l", 0.3903, 0.044, 0.7172]], "relaxed_in": "r²SCAN+U+rVV10 (U = 1 eV on V)", "starting_structure": "a calculated one from the Alexandria database"}, "ground_state": {"method": "r²SCAN+U+rVV10", "program": "dft", "energy_above_hull_meV_per_atom": 85, "magnetic_order": "ferromagnetic", "kind_of_order_is_decided_in_this_method": false}, "notes_on_the_results": {"notes": ["By Löwdin's projections, Cl's p orbital along the axis of Vzz holds 1.92 electrons, and the two across it 1.76 each on average. These counts move charge from anions to cations, so they compare only between sites with like neighbours, and to about 0.03 electron. In our tests an imbalance of under 0.2 electron followed the gradient poorly.", "The remaining notes are on the crystal's structure and ground state.", "The magnetic order is undecided, since the lowest states are too close to rank with confidence.", "The gap depends on the order: in r²SCAN+U+rVV10 and on the same k-points, another state, with opposed spins and no net moment, has a gap that is 0.08 eV wider.", "The electrons with a U may settle in several states, and this is the lowest that a search found in this cell."]}, "run_times": {"this_property": ["r²SCAN+U+rVV10 single point with electric field gradients (9 atoms, 150 k-points, spin-polarised): 72 s on 4 vCPUs (Intel Xeon).", "r²SCAN+U+rVV10 single point (9 atoms, 150 k-points, spin-polarised): 81 s on 4 vCPUs (Intel Xeon).", "Together these used 10 vCPU-minutes."]}}